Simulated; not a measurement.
{"formula": "Cu2AlTeSe2", "space_group": "Cmc2_1", "property": "relaxed structure and formation energy", "method": {"name": "r²SCAN", "program": "dft", "known_error": "On compounds other than oxides and halides in our tests, it missed measured formation enthalpies by 0.06 eV per atom and volumes by 1.6% on average. Its competing phases and elements may have used any of our builds. Put on one zero, their energies agreed within 0.13 meV per atom in nine of ten, but about one magnetic run in fifty ended in another state."}, "notes": ["A learned potential took the relaxation's first steps, and DFT finished it. No distortion of lower symmetry was looked for, except any that an order of spins or orbitals brings, so the crystal may be unstable against one.", "The values with spin–orbit coupling rest on a further run, with no atom moved. All the others leave it out.", "The hull is built from a list of measured and predicted phases of these elements, in the same method. Most of those were relaxed by a learned potential and then loosely by DFT, which in a few left the potential's cell as it was.", "In our tests the cohesive energies of 22 transition metals missed by 0.4 eV per atom on average, and a compound carries its elements' errors in proportion.", "The states at the Fermi level are averaged over about 0.1 eV.", "The formation energy is relative to fcc Cu, fcc Al, trigonal Te and trigonal Se.", "Our list of phases has no other structure of this formula, so none was compared."], "structure": {"cell": {"a": 11.913, "b": 6.913, "c": 6.688}, "sites": [["Cu", "8b", 0.1773, 0.1577, 0], ["Al", "4a", 0, 0.3086, 0.4601], ["Te", "4a", 0, 0.3228, 0.8563], ["Se", "8b", 0.172, 0.1597, 0.356]], "relaxed_in": "r²SCAN", "before_relaxation": {"source": "a calculated one from the Alexandria database", "space_group": "Cmc2_1", "cell": {"a": 12.013, "b": 6.964, "c": 6.757}, "sites": [["Cu", "8b", 0.1768, 0.157, 0], ["Al", "4a", 0, 0.3099, 0.4594], ["Te", "4a", 0, 0.3217, 0.8556], ["Se", "8b", 0.1721, 0.1607, 0.3554]]}}, "values": {"formation_energy_eV_per_atom": -0.449, "energy_above_hull_meV_per_atom": 83, "cohesive_energy_eV_per_atom": 3.57, "band_gap_eV": 0.0, "states_at_fermi_level_per_eV_per_atom": 0.52, "unenhanced_sommerfeld_coefficient_mJ_per_K2_per_mol_of_atoms": 1.24, "density_g_per_cm3": 5.3, "volume_Å3_per_atom": 22.95, "magnetic_order": "none", "formation_energy_with_spin_orbit_eV_per_atom": -0.446, "band_gap_with_spin_orbit_eV": 0.0, "states_at_fermi_level_with_spin_orbit_per_eV_per_atom": 0.53, "dimensions_of_bonding": 3, "is_polar": true, "nearest_neighbours_Å": {"Cu–Se": 2.38, "Al–Se": 2.4, "Cu–Te": 2.59}, "neighbours": {"Cu": "3 Se (1 at 2.38 and 2 at 2.40 Å) and 1 Te at 2.59 Å [CuSe₃Te tetrahedron, angles 103 to 115°]", "Al": "2 Se at 2.40 Å (118° apart) and 2 Te at 2.64 and 2.65 Å [AlSe₂Te₂ tetrahedron, angles 103 to 118°]", "Te": "2 Cu at 2.59 Å and 2 Al at 2.64 and 2.65 Å", "Se": "3 Cu (1 at 2.38 and 2 at 2.40 Å) and 1 Al at 2.40 Å"}, "shortest_distances_of_other_pairs_Å": {"Cu–Al": 3.86, "Cu–Cu": 3.87}, "lowest_mixture_of_other_formulas": [{"formula": "CuAlSe2", "space_group": "I-42d", "share_of_atoms": 0.667, "formation_energy_eV_per_atom": -0.753, "structure_is_from": "the Materials Project"}, {"formula": "CuTe", "space_group": "C2/m", "share_of_atoms": 0.333, "formation_energy_eV_per_atom": -0.091, "structure_is_from": "our own calculations"}], "energy_above_that_mixture_meV_per_atom": 83}, "notes_on_the_results": {"notes": ["Through its 1 Te and 3 Se, Cu shares corners with 7 Cu (Cu–Se/Te–Cu 108 to 113°) and 5 Al. Through its 2 Te and 2 Se, Al shares corners with 10 Cu and 2 Al (Al–Te–Al 107°).", "The CuTe in the mixture lies 12 meV per atom below a measured form, which is in space group Pmmn (COD 1526237).", "No lower state came from starting with parallel or opposed spins."]}, "run_times": {"relaxation_and_ground_state": ["The learned potential PET-MAD, first guess at the structure, which DFT may not use (12 atoms): 13 s on 4 vCPUs (AMD EPYC).", "r²SCAN single point, 7 runs (12 atoms): from 16 s (120 k-points, light settings) to 41 s (120 k-points, spin-polarised, light settings) on 4 vCPUs, summing to 3.1 min.", "r²SCAN single point, 5 runs (spin-polarised, light settings): from 10 s (12 atoms, 120 k-points) to 35 s (24 atoms, 64 k-points) on 16 vCPUs, summing to 1.8 min.", "r²SCAN relaxation (12 atoms, 160 k-points, 5 steps): 10 s on 16 vCPUs (AMD EPYC).", "r²SCAN single point with band energies (12 atoms, 180 k-points, bands at 154 k-points): 18 s on 16 vCPUs (AMD EPYC).", "r²SCAN single point with density of states (12 atoms, 105 k-points, 840-point k-mesh for the density of states): 14 s on 16 vCPUs (AMD EPYC).", "r²SCAN+SOC single point with density of states (12 atoms, 105 k-points, 840-point k-mesh for the density of states): 46 s on 16 vCPUs (AMD EPYC).", "Together these used 66 vCPU-minutes."]}}